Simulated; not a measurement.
{"formula": "Ba3Pd2Au4", "space_group": "C2/m", "property": "optical response and colour of a metal", "method": {"name": "r²SCAN", "program": "dft", "known_error": "In our tests on 21 metals, its reflectance near 633 nm missed the measured one by 4 percentage points in the median, but by 19 to 28 in copper, TiN and AuAl₂, and in an earlier test by 38 in VN."}, "notes": ["The spectrum is that of independent particles, without local fields or spin–orbit coupling. The free electrons' damping isn't calculated, but taken as 0.1 eV. The transitions between bands are smeared by 0.1 eV, and their lifetimes, which would smooth peaks and dips, are left out.", "A reflectance is a flat surface's at normal incidence, and the colour is that of its mirror reflection in daylight. They and ε are means over polarisations. The film is free-standing and has that mean ε, and the sunlight is AM1.5G. The sphere is far smaller than the wavelength, and a value for a range is a mean over photon energy.", "r²SCAN puts the filled d bands of Au too high, so any transitions from them begin too low, in a true metal by some tenths of an eV.", "The lowest plasmon is taken as the first energy at which ε₁ rises through zero with an ε₂ under 2, or under 5 if that zero is sharp. The strongest peak of energy loss can lie far higher."], "structure": {"cell": {"a": 11.849, "b": 4.737, "c": 9.228, "beta": 106.08}, "sites": [["Ba", "2a", 0, 0, 0], ["Ba", "4i", 0.3311, 0, 0.3373], ["Pd", "4i", 0.3923, 0, 0.7222], ["Au", "4i", 0.055, 0, 0.3837], ["Au", "4i", 0.28, 0, 0.94]], "relaxed_in": "r²SCAN", "starting_structure": "a calculated one from the Alexandria database"}, "values": {"unscreened_plasma_energy_of_free_electrons_eV": 3.5, "least_unscreened_plasma_energy_over_polarisations_eV": 2.52, "polarisation_of_plasmon_and_onset": "in the direction in which the crystal conducts best", "lowest_plasmon_eV": 7.65, "interband_onset_eV": null, "reflectance_percent": {"450 nm": 40, "550 nm": 37, "633 nm": 41, "650 nm": 41}, "permittivity_at_633_nm": {"ε1": 2.8, "ε2": 10}, "interband_ε2": {"0.5 eV": 24, "0.75 eV": 7.8, "1 eV": 7.7, "1.25 eV": 12, "1.5 eV": 13, "2 eV": 10, "3 eV": 8.5, "5 eV": 4.7}, "colour_CIELAB": {"L*": 68, "a*": 3, "b*": -2, "C*": 4}, "sunlight_absorbed_by_an_opaque_piece_percent": 57, "daylight_through_a_10_nm_film_percent": 41, "width_of_hyperbolic_range_eV": 0.0, "absorption_of_a_small_sphere_in_water_um2_per_um3": {"400 to 700 nm": 19, "700 to 1350 nm": 7.6}, "mean_interband_ε2_from_800_to_2500_nm": 11}, "ground_state": {"method": "r²SCAN", "program": "dft", "energy_above_hull_meV_per_atom": 24, "magnetic_order": "none"}, "notes_on_the_results": {"notes": ["The free electrons' plasma energy is 3.50 eV (4.3 along b, 3.4 at 28° from c and 2.5 at 44° from a). The plasmon is given for light polarised in the direction in which the crystal conducts best. That polarisation's ε₁ first rises through zero at 0.99 eV, but with an ε₂ of 9.0 that is too damped to count as a plasmon. The lowest zero that is sharp, or has little loss, is the plasmon at 7.65 eV.", "Up to 8 eV, the mean ε₂ of the transitions between bands has a local peak of 14 at 1.4 eV. For light polarised in the direction in which the crystal conducts best, the ε₂ of the transitions between bands is already over 1 at 0.3 eV, the lowest energy that is looked at, so no onset is given. A clear window, in which it stays under 1 just above the plasmon, is looked for only where the plasmon lies under 5 eV.", "At 633 nm, by axis, ε is −0.02 + 12i along b, 0.24 + 11i at 28° from c and 8.1 + 8.0i at 45° from a. Depending on the polarisation, the reflectance runs from 33 to 46%, a contrast of 13 points.", "Between 0.5 and 5 eV, a small sphere of it in water absorbs with its most prominent peak at 0.93 eV, where its cross-section for each volume is 9.3 μm² per μm³ and ε is −3.6 + 8.2i for the polarisation that absorbs most. By 5 eV that cross-section has risen further, to 86. The sphere's plasmon needs ε₁ near −3.5 and a small ε₂.", "From 2.66 eV to 5.78 eV, ε₁ is negative for one polarisation and positive for another, and that is the widest of several such stretches. But to count as hyperbolic it has to be larger in size than ε₂ in both, and no such range is 0.05 eV wide. Within that stretch it comes nearest at 5.11 eV, where ε is −1.5 + 3.7i along b and 2.1 + 5.2i at 41° from a."]}, "run_times": {"this_property": ["r²SCAN single point with independent-particle optics (9 atoms, 240 k-points, 167 bands, k·p interpolation between the k-points): 2.8 min on 4 vCPUs (AMD EPYC)."]}}